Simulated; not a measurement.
{"fragment": "Ta(HF)(NH)", "formula": "TaH2NF", "face": "ε-TaN(10-11)", "about": "Part of a network of reactions for the thermal atomic layer deposition of TaN on itself. The slab was cut from the crystal at rev-vdW-DF2's lattice (a = 5.210, c = 2.913 Å), and is 9.2 Å thick, with its lowest 58% of atoms held and N outermost. In rev-vdW-DF2 it had the lowest surface energy of 12 endings with the film's own formula, of 4 low-index faces that aren't polar, each in its smallest cell. In rev-vdW-DF2's tests of this slab with Cl, CO and an adatom, a finer k-mesh than the energies' moved an energy of adsorption by up to 0.02 eV (0.7%), a wider cell (where the site was the same) by 0.006 eV (0.3%), and more held layers by 0.03 eV (1.1%), where the percentages are of those energies' mean size. Vibrations are taken on a rigid slab, so by the reduced mass the stretch of a bond to one of its N, other than H's, can be a quarter or more too low. The film is taken to be this form of the crystal, though it may grow in another, or be amorphous.", "method": "Plane-wave PAW DFT. rev-vdW-DF2 made the structures and vibrations, from starts that learned potentials proposed, and r²SCAN+rVV10, optB88-vdW and RPBE are single points on those structures. optB88-vdW is close kin to rev-vdW-DF2, so their agreement shows little, and RPBE has no dispersion, so it binds large fragments too weakly. A star marks what is adsorbed. Each fragment is alone in its cell on a clean face, where a film that grows is crowded and rough. Energies are electronic, with no zero-point energy unless they say so. The slab is Ta48N48, with its lowest 56 atoms held, in a cell of 1.12 nm² by 25 Å, with a dipole correction. Its k-mesh is 2×2 shifted for structures and 3×3 shifted for energies, which are extrapolated from a Gaussian smearing of 0.2 eV. Each energy had a search for lower electronic states. rev-vdW-DF2's also tested for a magnet, and the other methods have spin only where it found one. Free molecules and solids were relaxed in rev-vdW-DF2 too, in cells and meshes of their own, and each method has one cutoff for them and the slab. Atoms count as bonded within 1.22 times the sum of their covalent radii plus 0.1 Å, and hollows of different stacking aren't told apart. Wavenumbers are with the slab held still, so by the reduced mass the stretch of a bond to one of its atoms is too low, by up to about half where that atom is much the lighter.", "search": "The learned potential PET-MAD relaxed 112 starts, which were made by docking it at random sites. It then tried 64 changes to the lowest. Another learned potential relaxed 144 more starts. DFT relaxed 4 of the proposed structures.", "known_errors": ["Against 9 binding energies of H, O and small molecules on Ru, Rh and Ir, derived from measurements, the mean absolute error was 0.33 eV (29% of the mean size) in rev-vdW-DF2, 0.49 (43%) in r²SCAN+rVV10, 0.33 (29%) in optB88-vdW and 0.29 (25%) in RPBE. In rev-vdW-DF2, all of them were too strong. RPBE's error is mostly that of NH₃ and two alkanes, which it binds too weakly or not at all. In rev-vdW-DF2, 7 differences between them of over 0.2 eV (0.61 on average) were 25% off, and 100% had the right sign. So rev-vdW-DF2 missed our pass mark (0.2 eV and 25%, with differences under 50% off and 85% right in sign). Trends between faces are barely tested. No measured case had a halogen, a precursor or a large ligand, or was on Mo or a compound.", "In all 26 whole reactions that were checked against tabulated enthalpies (of metal halides, carbonyls and RuO₄), all four methods put the way from the gaseous precursor to the film too far uphill, by a mean 1.6 to 1.9 eV a molecule (47% to 57% of the mean size). Their spread doesn't show this error, and how it's shared among the steps is unknown.", "A random 75 early fragments were searched again, about three times as hard and from another seed. In rev-vdW-DF2 that found a state over 0.1 eV lower (3% of a mean formation energy) in 6 of them, by at most 0.8 eV. The larger ones among them had had about 50 to 65 starts on PET-MAD, where later ones have 112."], "first_starts_that_became_something_else_on_PET-MAD": {"Ta(NH)F* + H*": 55, "TaH(NH)F*": 29, "Ta(NH2)F*": 22, "Ta(NH)* + HF*": 1, "others": 2}, "formation_energy_eV": {"reaction": "Ta(solid) + HF(g) + NH3(g) → Ta(HF)(NH)* + H2(g)", "rev-vdW-DF2": -1.19, "r²SCAN+rVV10": -1.27, "optB88-vdW": -1.37, "RPBE": -0.4, "range": "0.97 eV, 92% of their mean size (0.18 eV without RPBE)", "signs": "agree"}, "in_rev-vdW-DF2": {"bonded": "Ta to 1 N and 4 Ta; N to 2 Ta", "bonds_to_the_slab_Å": {"Ta1–N(s)": [2.02], "Ta1–Ta(s)": [2.66, 2.87, 3.22, 3.25], "N4–Ta(s)": [2.13, 2.29]}, "own_bonds_Å": {"Ta1–F2": 2.63, "F2–H3": 1.01, "Ta1–N4": 2.03, "N4–H5": 1.03}, "bader_charge_e": -0.2, "bader_charges_e": {"Ta1": 1.0, "F2": -0.78, "H3": 0.66, "N4": -1.47, "H5": 0.38}, "work_function_eV": {"clean": 4.28, "with_it": 3.94}, "d_band_centre_of_the_bonded_atoms_when_clean_eV": 0.9, "largest_move_of_a_slab_atom_Å": 0.24, "wavenumbers_cm-1": "78 80 112 128 154 181 313 477 514 675 729 885 934 2442 3323", "poses_and_their_eV_above_it_on_the_structures_mesh": [["Ta to 1 N and 4 Ta; N to 2 Ta", 0.0], ["Ta to 2 N and 4 Ta; N to 1 Ta", 0.32], ["Ta to 2 N and 4 Ta; N to 2 Ta", 0.6]], "structure_Å": "Ta1 0.00 0.00 1.18; F2 1.29 2.06 2.19; H3 1.29 2.79 1.49; N4 -1.44 1.40 0.89; H5 -2.10 1.72 1.62; Ta(s) 0.84 0.25 -1.33; Ta(s) -2.59 0.22 -0.71; Ta(s) -0.52 2.72 -0.50; Ta(s) -0.56 -2.26 -0.50; N(s) 1.22 -1.27 0.20"}, "doubts": ["Some of these results are doubtful; see the notes after them."], "notes_on_the_results": {"doubts": ["In DFT 1 of its 4 starts didn't stay whole, and the lowest of those became Ta(NH)F* + H*, so this minimum may be a high and short-lived one, whose energy is no guide to how strongly the face binds it."]}, "run_times": ["a search for a fragment's poses with the learned potential PET-MAD (101 atoms): 750 s on 16 vCPUs (AMD EPYC).", "relaxations with a learned potential, and not DFT (101 atoms): 27 s on one shared H100.", "rev-vdW-DF2 relaxation of a slab, 5 runs (96 to 101 atoms): 72 to 1,576 s each on 16 vCPUs (AMD EPYC, Intel Xeon).", "rev-vdW-DF2 single point on a slab, with a search for lower electronic states, 3 runs (96 to 101 atoms): 51 to 1,028 s each on 16 vCPUs (AMD EPYC, Intel Xeon).", "r²SCAN+rVV10 single point on a slab, with a search for lower electronic states, 2 runs (96 to 101 atoms): 278 to 514 s each on 16 vCPUs (AMD EPYC, Intel Xeon).", "optB88-vdW single point on a slab, with a search for lower electronic states, 2 runs (96 to 101 atoms): 78 to 182 s each on 16 vCPUs (AMD EPYC, Intel Xeon).", "RPBE single point on a slab, with a search for lower electronic states, 2 runs (96 to 101 atoms): 81 to 153 s each on 16 vCPUs (AMD EPYC, Intel Xeon).", "rev-vdW-DF2 force constants of an adsorbate by finite differences in the DFT code (101 atoms): 762 s on 16 vCPUs (AMD EPYC)."]}